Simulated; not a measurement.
{"formula": "KMnScTe3", "space_group": "Cmcm", "property": "electric field gradients and quadrupole couplings", "method": {"name": "r²SCAN+rVV10", "program": "dft", "known_error": "In our tests on 74 crystals, none a known magnet or with a U, 83 quadrupole couplings lay typically 10% from the measured ones, but small ones can be far off, and in four salts with nearly degenerate d orbitals Fe's Mössbauer splittings were mostly 1.6 to 3 times too large."}, "notes": ["The gradients are for atoms at rest. Vzz is the tensor's principal value of largest size. A coupling is the size of eQVzz/h, for the isotope's tabulated quadrupole moment Q (Stone, IAEA, INDC(NDS)-0833, 2021). A site's number counts its element's sites in the structure's order.", "Spin–orbit coupling is left out, which can move the gradients at and beside Te. In our tests it moved some heavy elements' by next to nothing, and Bi's in Bi₂Se₃ by over half.", "The gradients are those of the magnetic state, whose order, uneven filling of the orbitals or slight distortion can give a site a gradient or an asymmetry that the structure's symmetry forbids. Where it makes a site's atoms differ, the largest is given. An NQR line leaves out the hyperfine field of that order, which would split it.", "The remaining notes are on the crystal's structure and ground state.", "Without a U, the gap in r²SCAN+rVV10 of a compound with moments on an open d shell can be several times too narrow.", "With spin–orbit coupling a gap in r²SCAN+rVV10 is usually too narrow, so it needn't be nearer the real one than the gap without.", "r²SCAN+rVV10 can choose the wrong magnetic order, or give one to a crystal that really has none."], "caution": "Some of these results are doubtful; see the notes after them.", "structure": {"cell": {"a": 4.251, "b": 15.453, "c": 11.229}, "sites": [["K", "4c", 0, 0.2484, 0.25], ["Mn", "4c", 0, 0.5368, 0.25], ["Sc", "4a", 0, 0, 0], ["Te", "4c", 0, 0.9297, 0.25], ["Te", "8f", 0, 0.3716, 0.5495]], "relaxed_in": "r²SCAN+rVV10", "starting_structure": "a calculated one from the Alexandria database"}, "values": {"sites": {"K": {"Vzz_1e21_V_per_m2": -0.143, "asymmetry": 0.52, "isotope": "39K", "quadrupole_coupling_size_MHz": 0.208, "highest_NQR_line_MHz": 0.109}, "Mn": {"Vzz_1e21_V_per_m2": -1.84, "asymmetry": 0.73, "isotope": "55Mn", "quadrupole_coupling_size_MHz": 14.7, "highest_NQR_line_MHz": 4.06}, "Sc": {"Vzz_1e21_V_per_m2": 1.71, "asymmetry": 0.12, "Vzz_axis": "towards a neighbouring Te", "isotope": "45Sc", "quadrupole_coupling_size_MHz": 9.08, "highest_NQR_line_MHz": 1.94}, "Te1": {"Vzz_1e21_V_per_m2": 4.72, "asymmetry": 0.89}, "Te2": {"Vzz_1e21_V_per_m2": -4.35, "asymmetry": 0.82}}}, "ground_state": {"method": "r²SCAN+rVV10", "program": "dft", "energy_above_hull_meV_per_atom": 0, "magnetic_order": "antiferromagnetic"}, "notes_on_the_results": {"notes": ["Among the atoms of Sc, Vzz lies along 2 different directions.", "Where the asymmetry is near 1, Vzz's sign and axis say little.", "The remaining notes are on the crystal's structure and ground state.", "The ground state's band edges weren't searched for again with spin–orbit coupling, so its gap with that may be too wide."]}, "run_times": {"this_property": ["r²SCAN+rVV10 single point with electric field gradients (24 atoms, 60 k-points, spin-polarised): 46 s on 16 vCPUs (Intel Xeon)."]}}